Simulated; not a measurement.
{"formula": "FrCoTiOF5", "space_group": "Imma", "property": "relaxed structure and formation energy", "method": {"name": "r²SCAN+U (U = 2.3 eV on Co and 1.4 eV on Ti)", "program": "dft", "known_error": "On oxides and halides with a U in our tests, it missed measured formation enthalpies by 0.03 eV per atom and volumes by 1% on average."}, "notes": ["DFT took every step of the relaxation. No distortion of lower symmetry was looked for, except any that an order of spins or orbitals brings, so the crystal may be unstable against one.", "The values with spin–orbit coupling rest on a further run, with no atom moved and the spins started along c. All the others leave it out.", "The hull is built from a list of measured and predicted phases of these elements, in the same method. Most of those were relaxed by a learned potential and then loosely by DFT, which in a few left the potential's cell as it was.", "The energies of the metals with a U, and of O₂, F₂ and Cl₂, each have a shift that is fitted to measured formation enthalpies.", "In our tests on fluorides of Cr and Co, the method favoured the metal's higher valence by about 0.2 eV per metal atom, which bears on the energy above the hull.", "A label such as F1 counts that element's sites, in the structure's order.", "Our list of phases has no other structure of this formula, so none was compared.", "Nearly all the compounds of Fr from which the hull is built are copies of like elements' compounds, so a missing competing phase is likelier than usual.", "Francium has no stable isotope, so this crystal is radioactive.", "Its gap is called direct or indirect in the zone of the magnetic cell, which is twice as large as the crystal's primitive cell and folds its bands.", "In our tests on five chlorides and bromides, the gap in r²SCAN with a U was up to 1.5 eV too narrow. We have tested no fluoride, whose gap may be several eV too narrow.", "r²SCAN+U can choose the wrong magnetic order, or give one to a crystal that really has none."], "caution": "Some of these results are doubtful; see the notes after them.", "structure": {"cell": {"a": 7.257, "b": 7.466, "c": 10.472}, "sites": [["Fr", "4e", 0, 0.25, 0.6155], ["Co", "4a", 0, 0, 0], ["Ti", "4c", 0.25, 0.25, 0.25], ["O", "4e", 0, 0.25, 0.2889], ["F", "4e", 0, 0.25, 0.9291], ["F", "16j", 0.2107, 0.0659, 0.1224]], "relaxed_in": "r²SCAN+U (U = 2.3 eV on Co and 1.4 eV on Ti)", "before_relaxation": {"source": "a guess, made by putting other elements into another crystal's structure, with its cell estimated from like compounds, by learned potentials and a fit to DFT's volumes", "space_group": "Imma", "cell": {"a": 7.266, "b": 7.413, "c": 10.606}, "sites": [["Fr", "4e", 0, 0.25, 0.6108], ["Co", "4a", 0, 0, 0], ["Ti", "4c", 0.25, 0.25, 0.25], ["O", "4e", 0, 0.25, 0.2924], ["F", "4e", 0, 0.25, 0.9272], ["F", "16j", 0.2087, 0.0638, 0.1227]]}}, "values": {"formation_energy_eV_per_atom": -3.066, "energy_above_hull_meV_per_atom": 17, "band_gap_eV": 2.83, "gap_is_direct": false, "least_direct_gap_eV": 2.85, "density_g_per_cm3": 5.16, "volume_Å3_per_atom": 15.76, "magnetic_order": "antiferromagnetic", "kind_of_order_is_decided_in_this_method": true, "net_moment_μB_per_formula_unit": 0.0, "formation_energy_with_spin_orbit_eV_per_atom": -3.065, "band_gap_with_spin_orbit_eV": 2.83, "dimensions_of_bonding": 3, "is_polar": false, "nearest_neighbours_Å": {"Ti–O": 1.86, "Ti–F": 1.94, "Co–F": 2.01, "Fr–F": 3.16}, "neighbours": {"Fr": "11 F at 3.16 to 3.66 Å and 1 O at 3.42 Å [2 more O at 3.87 Å]", "Co": "6 F (2 at 2.01 and 4 at 2.06 Å) [CoF₆ octahedron, angles 84 to 96°]", "Ti": "2 O at 1.86 Å and 4 F at 1.94 Å [TiO₂F₄ octahedron]", "O": "2 Ti at 1.86 Å (155° apart) and 1 Fr at 3.42 Å", "F1": "2 Co at 2.01 Å (137° apart) and 3 Fr (1 at 3.28 and 2 at 3.66 Å)", "F2": "1 Ti at 1.94 Å, 1 Co at 2.06 Å (Ti–F–Co 135°) and 2 Fr at 3.16 and 3.54 Å"}, "shortest_distances_of_other_pairs_Å": {"Ti–Ti": 3.63, "Co–Ti": 3.69, "Co–Co": 3.73}, "lowest_mixture_of_other_formulas": [{"formula": "Fr2TiF6", "space_group": "P-3m1", "share_of_atoms": 0.5, "formation_energy_eV_per_atom": -3.488, "structure_is_by_analogy": true}, {"formula": "CoF2", "space_group": "P4_2/mnm", "share_of_atoms": 0.333, "formation_energy_eV_per_atom": -2.363, "structure_is_from": "the Materials Project"}, {"formula": "TiO2", "space_group": "I4_1/amd", "share_of_atoms": 0.167, "formation_energy_eV_per_atom": -3.301, "structure_is_from": "the Materials Project"}], "energy_above_that_mixture_meV_per_atom": 17}, "notes_on_the_results": {"notes": ["Through its 6 F, Co shares corners with 2 Co (Co–F–Co 137°) and 4 Ti. Through its 2 O and 4 F, Ti shares corners with 4 Co and 2 Ti (Ti–O–Ti 155°). That count leaves out Fr.", "The formation energy is relative to bcc Fr (a calculated form, as the solid has never been made), Co's fitted energy, Ti's fitted energy, O₂'s fitted energy and F₂'s fitted energy.", "The TiO₂ in the mixture lies 8 meV per atom below its usual form, which is in space group P4_2/mnm (COD 9001681).", "The relaxed crystal is itself among the listed phases, one built by analogy with a form of CsCoTiOF₅.", "Occupations of the d shells' natural orbitals, out of 1 for each spin, with U = 2.3 eV on Co and 1.4 eV on Ti: Co, majority 1.00 × 3, 0.99 × 2 and minority 1.00 × 2, 0.09, 0.07, 0.03; Ti, 0.30, 0.22, 0.20, 0.19, 0.12 in both spins.", "The electrons with a U may settle in several states, and this is the lowest that a search found in this cell."]}, "run_times": {"relaxation_and_ground_state": ["r²SCAN+U single point, 11 runs: from 21 s (18 atoms, 4×4×4 k-mesh, spin-polarised, light settings) to 2.1 min (18 atoms, 45 k-points, light settings) on 4 vCPUs, summing to 11 min.", "r²SCAN+U single point, 10 runs (spin-polarised): from 33 s (36 atoms, 24 k-points, light settings) to 2.3 min (36 atoms, 72 k-points) on 16 vCPUs (Intel Xeon), summing to 11 min.", "r²SCAN+U search for the lowest filling of the orbitals, 3 runs (spin-polarised, light settings): from 71 s (36 atoms, 4 k-points) to 10 min (18 atoms, 2×2×2 k-mesh) on 4 vCPUs, summing to 16 min.", "r²SCAN+U relaxation, 2 runs (18 atoms, 45 k-points, spin-polarised): 89 s (6 steps) and 2.2 min (8 steps) on 16 vCPUs (Intel Xeon).", "r²SCAN+U single point with band energies, 3 runs (36 atoms, spin-polarised): from 51 s (18 k-points, bands at 12 k-points) to 1.9 min (72 k-points, bands at 42 k-points) on 16 vCPUs (Intel Xeon), summing to 4.1 min.", "r²SCAN+U+SOC single point with band energies (36 atoms, 18 k-points, bands at 12 k-points): 15 min on 16 vCPUs (Intel Xeon).", "Together these used 11 vCPU-hours."]}}